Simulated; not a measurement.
{"formula": "Ti3C2", "space_group": "P6_3/mmc", "property": "optical response and colour of a metal", "method": {"name": "r²SCAN", "program": "dft", "known_error": "In our tests on 21 metals, its reflectance near 633 nm missed the measured one by 4 percentage points in the median, but by 19 to 28 in copper, TiN and AuAl₂, and in an earlier test by 38 in VN."}, "notes": ["The spectrum is that of independent particles, without local fields or spin–orbit coupling. The free electrons' damping isn't calculated, but taken as 0.1 eV. The transitions between bands are smeared by 0.1 eV, and their lifetimes, which would smooth peaks and dips, are left out.", "A reflectance is a flat surface's at normal incidence, and the colour is that of its mirror reflection in daylight. They and ε are means over polarisations. The film is free-standing and has that mean ε, and the sunlight is AM1.5G. The sphere is far smaller than the wavelength, and a value for a range is a mean over photon energy. The dip is the lowest clear local minimum from 390 to 750 nm, and its place is only rough.", "The lowest plasmon is taken as the first energy at which ε₁ rises through zero with an ε₂ under 2, or under 5 if that zero is sharp. The strongest peak of energy loss can lie far higher. Over 8 eV ε₁ often grazes zero, so the plasmon can be many eV wide, and another zero could have counted. Its energy hasn't been tested against measurement."], "values": {"unscreened_plasma_energy_of_free_electrons_eV": 2.81, "least_unscreened_plasma_energy_over_polarisations_eV": 2.05, "polarisation_of_plasmon_and_onset": "across c", "lowest_plasmon_eV": 12.53, "interband_onset_eV": null, "reflectance_percent": {"450 nm": 43, "550 nm": 46, "633 nm": 52, "650 nm": 53}, "permittivity_at_633_nm": {"ε1": 1.4, "ε2": 19}, "dip_in_reflectance": {"wavelength_nm": 420, "reflectance_percent": 41}, "interband_ε2": {"0.5 eV": 48, "0.75 eV": 38, "1 eV": 24, "1.25 eV": 23, "1.5 eV": 21, "2 eV": 18, "3 eV": 13, "5 eV": 10}, "colour_CIELAB": {"L*": 74, "a*": 5, "b*": 4, "C*": 6}, "sunlight_absorbed_by_an_opaque_piece_percent": 49, "daylight_through_a_10_nm_film_percent": 29, "width_of_hyperbolic_range_eV": 0.0, "absorption_of_a_small_sphere_in_water_um2_per_um3": {"400 to 700 nm": 14, "700 to 1350 nm": 5.3}, "mean_interband_ε2_from_800_to_2500_nm": 30}, "structure": {"cell": {"a": 3.064, "c": 15.122}, "sites": [["Ti", "2a", 0, 0, 0], ["Ti", "4f", "1/3", "2/3", 0.1558], ["C", "4f", "1/3", "2/3", 0.5858]], "relaxed_in": "r²SCAN", "starting_structure": "a calculated one from the Materials Project"}, "ground_state": {"method": "r²SCAN", "program": "dft", "energy_above_hull_meV_per_atom": 89, "magnetic_order": "none"}, "notes_on_the_results": {"notes": ["The free electrons' plasma energy is 2.81 eV (3.1 across c and 2.0 along c). The plasmon is given for light polarised across c, where the crystal conducts best. That polarisation's ε₁ first rises through zero at 0.40 eV, but with an ε₂ of 55 that is too damped to count as a plasmon. The lowest zero that is sharp, or has little loss, is the plasmon at 12.53 eV.", "Up to 8 eV, the mean ε₂ of the transitions between bands has local peaks of 55 at 0.6 eV, 10 at 5.8 eV and 8.3 at 6.8 eV. For light polarised across c, the ε₂ of the transitions between bands is already over 1 at 0.3 eV, the lowest energy that is looked at, so no onset is given. A clear window, in which it stays under 1 just above the plasmon, is looked for only where the plasmon lies under 5 eV.", "At 633 nm, depending on the polarisation, it reflects 53% across c and 50% along c, a contrast of 3 points.", "The absorption of a small sphere of it in water has no strong, clear peak between 0.5 and 5 eV, but rises to 49 μm² per μm³ by 5 eV. The sphere's plasmon needs ε₁ near −3.5 and a small ε₂.", "From 3.35 eV to 3.86 eV, ε₁ is negative for one polarisation and positive for another, and that is the widest of several such stretches. But to count as hyperbolic it has to be larger in size than ε₂ in both, and no such range is 0.05 eV wide. Within that stretch it comes nearest at 3.56 eV, where ε is 6.1 + 15i across c and −2.2 + 13i along c.", "The remaining notes are on the crystal's structure and ground state.", "The crystal lies 89 meV per atom above another structure of this formula, one from Alexandria in space group Fddd."]}, "run_times": {"this_property": ["r²SCAN single point with independent-particle optics (10 atoms, 588 k-points, 116 bands, k·p interpolation between the k-points): 65 s on 4 vCPUs (AMD EPYC)."]}}